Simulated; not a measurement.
{"formula": "Co4Pt5", "space_group": "I4/mmm", "property": "dilute substitutional solute", "of": {"solute": "Zn"}, "method": {"name": "r²SCAN supercell, relaxed in a fixed cell and corrected for its strain", "program": "dft", "known_error": "In pure non-magnetic metals, plain r²SCAN missed 22 measured heats of solution by 0.13 eV on average and up to 0.5, 32 changes of volume by 0.6 Å³ and up to 3.8, with transition metals' the worst, and 18 bindings with a vacancy by 0.07 eV and up to 0.2, and all three heats at saturation were 0.3 to 0.7 eV too high; no compound was checked; no magnet was checked in this functional."}, "notes": ["One atom of Zn took the place of one of Co or Pt in a ferromagnetic supercell of 72 atoms that repeats every 11.0 Å, and the atoms were relaxed in the fixed cell. Each of three unlike sites was calculated.", "An element's sites are numbered in the order in which the structure lists them.", "The values leave out spin–orbit coupling.", "The remaining notes are on the crystal's structure and ground state.", "r²SCAN puts the magnetic metals Cr, Fe and Co too low in energy beside many of their compounds, so one that has been made can seem unstable, most of all where that element is among its competing phases.", "r²SCAN can give a metal moments that are too large, or that the real one lacks, and can choose the wrong order."], "structure": {"cell": {"a": 8.137, "c": 3.7}, "sites": [["Co", "8h", 0.3247, 0.3247, 0], ["Pt", "2a", 0, 0, 0], ["Pt", "8i", 0.3235, 0, 0]], "relaxed_in": "r²SCAN", "starting_structure": "a calculated one from the Alexandria database"}, "values": {"replaces": "Co", "heat_of_solution_from_its_element_eV": -0.74, "chemical_potential_of_the_replaced_atom_for_that_heat_from_its_element_eV": -0.1, "heat_of_solution_at_saturation_eV": 0.35, "change_of_volume_Å3_per_solute_atom": 2.6}, "ground_state": {"method": "r²SCAN", "program": "dft", "energy_above_hull_meV_per_atom": 38, "magnetic_order": "ferromagnetic"}, "notes_on_the_results": {"notes": ["Its heat of solution on Co is −0.74 eV, counted from hcp Zn (space group P6_3/mmc), so dissolving it gives off heat. By these energies the host lies above a mixture of other phases, and so can't grow in equilibrium. The conditions that those would set stand in for its growth, with a chemical potential, counted from the element at 0 K, of −0.10 eV for Co. The heat would be −0.66 eV on Pt1 and −0.61 eV on Pt2. At saturation the heat on Co is 0.35 eV, with chemical potentials, counted from the elements at 0 K, of −1.08 eV for Zn and −0.10 eV for Co, in equilibrium with solid Co₃Pt from the Materials Project, solid Co₂Pt₃ from Alexandria and solid PtZn from the Materials Project. That heat depends on how stable solid Co₂Pt₃ really is, for which only a predicted structure was used. The higher the heat at saturation, the less dissolves. The host lies 38 meV per atom above its competing phases of other formulas, and is taken as level with them for the chemical potentials, which is a convention: setting them by the host and some of those phases could move a heat by many times that much.", "With the Zn on Co, relaxing moves the nearest atoms: 4 Co by 0.08 Å outwards on average; 8 Pt by 0.01 Å outwards on average. The Zn ends 0.16 Å off the site, and as nearest neighbours has 8 Pt at 2.62 to 2.74 Å and 4 Co at 2.78 Å. By the cell's stress and the host's bulk modulus, each atom of Zn would swell the crystal by 2.6 Å³, or 19% of a mean atom's volume. The Zn has next to no moment. It changes the crystal's net moment by −2.30 μB.", "On Pt1 the Zn would change the volume by −0.4 Å³, and has 4 Pt at 2.55 Å and 8 Co at 2.77 Å. On Pt2 it would change the volume by −1.4 Å³, and has 6 Pt at 2.59 to 2.83 Å and 6 Co at 2.70 to 2.76 Å.", "No site between the atoms was calculated. Each cell was relaxed again after the Zn had been pushed 0.3 Å off its place, so that no symmetry could hold it. That lowered the cell's energy by 0.04 eV for the lone Zn on Pt1, and the results above are for that form. A lower form may still have been missed. Zero-point motion and the entropy of vibrations are left out."]}, "run_times": {"this_property": ["Choice of a supercell: 2 s on 16 vCPUs (Intel Xeon).", "r²SCAN single point, 6 runs (spin-polarised): from 88 s (9 atoms, 1,152 k-points) to 13 min (72 atoms, 144 k-points) on 16 vCPUs (AMD EPYC), summing to 33 min.", "r²SCAN single point, 2 runs (72 atoms, 144 k-points, spin-polarised): 13 to 31 min each on 32 vCPUs (AMD EPYC).", "r²SCAN relaxation in a fixed cell, 10 runs (72 atoms, 16 k-points, spin-polarised): from 74 s (4 steps) to 21 min (11 steps) on 16 vCPUs (AMD EPYC), summing to 68 min.", "Together these used 50 vCPU-hours.", "Its runs, timed or not, include those on the perfect crystal, but not any shared ones behind its elements' energies and its competing phases."]}}